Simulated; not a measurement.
{"formula": "Ba3TaAs3O", "space_group": "Pnma", "property": "surface energy and band edges", "of": {"face": "(0 0 1)", "termination": "Ba3As, with 2 As at 0.19 Å beneath it as cut"}, "method": {"name": "r²SCAN+rVV10 on a slab, with HSE06 for the band edges that are marked so", "program": "dft", "known_error": "In our tests on ten faces, ionisation energies were on average 0.4 eV off in HSE06 and 0.8 in r²SCAN, and up to 1.1 and 1.7 too low (MgO), and seven faces' affinities 0.3 and 0.4 eV off on average, and up to 0.9 and 1.2; the surface energy is untested."}, "notes": ["The cut breaks 8.0 Ba–As (3.22 to 3.39 Å) bonds per nm², for the two new faces together.", "The slab is bare and stoichiometric. A learned potential (PET-OMat) chose its cut and starting positions, from which r²SCAN+rVV10 relaxed it, with its middle held. A reconstruction may have been missed.", "The values leave out spin–orbit coupling.", "The remaining notes are on the crystal's structure and ground state.", "The gap in r²SCAN+rVV10 is typically 20 to 30% too narrow, by our tests."], "values": {"surface_energy_J_per_m2": 0.43, "ionisation_energy_eV": 3.41, "electron_affinity_eV": 2.08, "ionisation_energy_hse06_eV": 3.52, "electron_affinity_hse06_eV": 1.88, "gap_at_face_eV": 1.33, "tensile_surface_stress_averaged_over_directions_N_per_m": 0.6, "outer_atoms_move_out_from_slab_middle_A": {"Ba": {"least": -0.13, "greatest": 0.12}, "As": 0.05}}, "structure": {"cell": {"a": 6.747, "b": 11.113, "c": 13.498}, "sites": [["Ba", "4c", 0.2228, 0.25, 0.1267], ["Ba", "8d", 0.2433, 0.546, 0.3681], ["Ta", "4c", 0.162, 0.25, 0.545], ["As", "4c", 0.2238, 0.25, 0.3656], ["As", "8d", 0.2355, 0.5558, 0.1169], ["O", "4c", 0.3864, 0.25, 0.9464]], "relaxed_in": "r²SCAN+rVV10", "starting_structure": "a measured one from the Crystallography Open Database", "slab": {"atoms": 64, "thickness_A": 27.0, "surface_cell": {"a": 6.75, "b": 11.11, "gamma": 90.0}}}, "ground_state": {"method": "r²SCAN+rVV10", "program": "dft", "energy_above_hull_meV_per_atom": 0, "magnetic_order": "none"}, "run_times": {"this_property": ["The learned potential PET-OMat, first guess at the structure, which DFT may not use (32 atoms): 16 s on 4 vCPUs (AMD EPYC).", "The learned potential PET-OMat, screening and relaxations of candidate slabs, 3 runs (at most 128 atoms): from 51 s (1 face) to 7.6 min (13 faces) on 16 vCPUs, summing to 11 min.", "r²SCAN+rVV10 relaxation in a fixed cell, 6 runs (cell with vacuum): from 35 s (32 atoms, 6 k-points, 6 steps) to 77 s (96 atoms, 3 k-points, 7 steps) on 16 vCPUs, summing to 5.4 min.", "r²SCAN+rVV10 single point, 4 runs (32 atoms): from 25 s (2 k-points, cell with vacuum) to 39 s (6 k-points, cell with vacuum) on 4 vCPUs (AMD EPYC), summing to 2.1 min.", "r²SCAN+rVV10 single point, 8 runs: from 10 s (32 atoms, 18 k-points) to 68 s (96 atoms, 6 k-points, cell with vacuum) on 16 vCPUs (AMD EPYC), summing to 4.2 min.", "r²SCAN+rVV10 single point with band energies, 5 runs: from 16 s (32 atoms, 16 k-points, bands at 1 k-point) to 3.0 min (96 atoms, 6 k-points, bands at 14 k-points, cell with vacuum) on 16 vCPUs (AMD EPYC), summing to 6.6 min.", "HSE06 single point with band energies (32 atoms, 4 k-points, bands at 3 k-points): 27 s on 32 vCPUs (AMD EPYC).", "HSE06 single point, 3 runs (cell with vacuum): from 32 s (32 atoms, 2 k-points) to 2.0 min (64 atoms, 2 k-points) on 16 vCPUs (AMD EPYC), summing to 3.4 min.", "Together these used 8.5 vCPU-hours.", "These runs were for 3 cuts of its faces together."]}}